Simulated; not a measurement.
{"formula": "Ca2Ta2O7", "space_group": "Fd-3m", "property": "orbital make-up of the electronic states", "method": {"name": "r²SCAN, with Löwdin's projections of the states", "program": "our DFT code", "known_error": "In our tests on 61 crystals, our DFT code and VASP agreed within 0.05 eV on a centre and 1 point on a share nine times in ten, but another choice of orbitals often changes a share by 10 to 60% of itself, and typically moves a centre by 0.1 eV, or by 0.3 for an early metal's d and 0.7 for a metal's p."}, "notes": ["Our DFT code projects the states on free atoms' orbitals, made orthogonal by Löwdin's method, and our own script averages over energy, so counts and shares are approximate.", "A shell's centre is the mean energy of the middle 80% of its filled states, over all its element's atoms, and its marks are the means around their 10% and 90% points. Its count includes its share of the bonds, so a formally empty shell has one too.", "What a shell has below the lowest energy that is counted, as in the 2s bands of N, O and F, is left out, so its count can be short.", "Energies are from the valence-band top, and states are counted down to −12 eV. A shell may have gaps between its marks, so its centre is a mean and needn't be a level. Weight in a distant band can pull a mark far out, and the centre too.", "The shares of the highest filled and the lowest empty state are means over any states that are degenerate with them. Those within 0.3 eV can differ, since a flatter band nearby can outweigh that state.", "The rest of the states lies in shells that aren't named, such as most elements' outer s, or in no orbital, as between the atoms. Most metals' empty p shells aren't projected on, so their neighbours' counts and shares take in part of that weight.", "The empty d shell of Ca is projected on for the shares, and not for the counts.", "The d shell of Ca is wide enough to take in part of the neighbours' states, so its weight in the filled states can be too high.", "These states are calculated without spin–orbit coupling, which would split Ta 5d.", "The remaining notes are on the crystal's structure and ground state.", "A real form can lie above another if it is made at high pressure or temperature. DFT can also misrank two forms, as r²SCAN puts rutile above anatase, and hcp Co above bcc.", "The gap in r²SCAN is typically 20 to 30% too narrow, by our tests."], "values": {"filled_shells": {"Ta 5d": {"electrons_per_atom": 2.3, "centre_eV": -5.18, "lower_mark_eV": -6.5, "upper_mark_eV": -3.2}, "O 2p": {"electrons_per_atom": 5.0, "centre_eV": -3.32, "lower_mark_eV": -6.0, "upper_mark_eV": -0.9}}, "shares_within_0.3_eV_of_the_valence_band_top_percent": {"O 2p": 90, "Ca 3d": 7, "the rest": 3}, "shares_within_0.3_eV_of_the_conduction_band_bottom_percent": {"Ta 5d": 83, "O 2p": 13, "Ca 3d": 1, "the rest": 3}, "shares_of_the_highest_filled_state_percent": {"O 2p": 96, "the rest": 4}, "shares_of_the_lowest_empty_state_percent": {"Ta 5d": 88, "O 2p": 9, "Ca 3d": 1, "the rest": 3}}, "structure": {"origin_choice": 2, "cell": {"a": 10.432}, "sites": [["Ca", "16c", 0, 0, 0], ["Ta", "16d", 0.5, 0.5, 0.5], ["O", "8a", 0.125, 0.125, 0.125], ["O", "48f", 0.4326, 0.125, 0.125]], "relaxed_in": "r²SCAN", "starting_structure": "a measured one from the Crystallography Open Database"}, "ground_state": {"method": "r²SCAN", "program": "our DFT code", "energy_above_hull_meV_per_atom": 15, "magnetic_order": "none"}, "notes_on_the_results": {"notes": ["The remaining notes are on the crystal's structure and ground state.", "The crystal lies 15 meV per atom above another structure of this formula, one built by analogy with a form of Ca₂Nb₂O₇, in space group P2_1."]}, "run_times": {"this_property": ["Our DFT code, r²SCAN single point with density of states, 2 runs (22 atoms, 4×4×4 k-mesh, 9×9×9 k-mesh for the density of states): 14 s each on 16 vCPUs.", "Of these, the runs added for the analysis of the shells used 3.7 vCPU-minutes.", "Of these, the runs added for the analysis of the band edges used 3.7 vCPU-minutes."]}}